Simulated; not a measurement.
{"series": "The basal 30° Shockley partial, in its lowest form found, in wurtzite crystals", "what_changes": "the host", "about": "These values are gathered from the members' own records, and the series may have further members that aren't given here. A pair of members is compared in the methods that have both. The methods disagree on it if two put it in opposite orders, each by more than any stated margin, and it's otherwise too close to tell if one is within that margin. Signs are counted likewise. A percentage is null where the mean size is within the margin. Agreement between methods doesn't show that they're right.", "quantities": [{"quantity": "the excess energy in that array, in eV for each Å of line", "methods_and_checks": ["Plane-wave PAW DFT, on periodic arrays of dislocations 1 to 4 nm apart. r²SCAN relaxed the structures, and the other methods are single points. This kind of calculation missed its check against measurements. Only 4 of 11 HSE06 level depths were within a factor of 1.5 (median error 61%), and those of partials in CdTe, ZnSe and GaN, which charge each other in these cells, were 680–850% too deep. r²SCAN matched 9 of 11 imaged forms, no better than guessing, missing AlN's edge and GaN's mixed core. Two spacings in CdTe were 1% and 11% too wide. Energies and bond lengths are unchecked."], "members": [{"member": "AlN", "note": "In r²SCAN this cell has little or no gap, so its energy and structure may depend on the few k-points along the line, and a hybrid's gap or moments there can be false.", "r²SCAN": 1.004, "HSE06": 1.028, "dielectric-dependent r²SCAN hybrid": 1.075}, {"member": "GaN", "note": "In r²SCAN this cell has little or no gap, so its energy and structure may depend on the few k-points along the line, and a hybrid's gap or moments there can be false. In HSE06 the lowest form narrows the gap by 2.86 eV, about 850% more than the 0.30 eV from the cathodoluminescence of such pairs of partials (Medvedev et al., 2018).", "r²SCAN": 0.793, "HSE06": 0.831, "dielectric-dependent r²SCAN hybrid": 0.854}, {"member": "ZnO", "r²SCAN": 0.402, "HSE06": 0.426, "dielectric-dependent r²SCAN hybrid": 0.458}, {"member": "InN", "note": "In r²SCAN this cell has little or no gap, so its energy and structure may depend on the few k-points along the line, and a hybrid's gap or moments there can be false.", "r²SCAN": 0.546, "HSE06": 0.596, "LAK": 0.554}], "agreement": {"margin": 0.005, "all methods": {"on_each_member's_sign": {"agree": 4, "disagree": 0}, "on_each_pair's_order": {"agree": 6, "disagree": 0}}, "HSE06 against r²SCAN": {"on_each_member's_sign": {"agree": 4, "disagree": 0}, "on_each_pair's_order": {"agree": 6, "disagree": 0}, "mean_difference": 0.034, "mean_absolute_difference_as_percent_of_the_mean_size": 5.0, "mean_absolute_difference_in_changes_between_members_as_percent_of_their_mean_size": 4.5}, "dielectric-dependent r²SCAN hybrid against r²SCAN": {"on_each_member's_sign": {"agree": 3, "disagree": 0}, "on_each_pair's_order": {"agree": 3, "disagree": 0}, "mean_difference": 0.0627, "mean_absolute_difference_as_percent_of_the_mean_size": 8.5, "mean_absolute_difference_in_changes_between_members_as_percent_of_their_mean_size": 2.5}}}, {"quantity": "how far the array's Kohn–Sham gap lies below the crystal's, in eV", "methods_and_checks": ["Plane-wave PAW DFT, on periodic arrays of dislocations 1 to 4 nm apart. r²SCAN relaxed the structures, and the other methods are single points. This kind of calculation missed its check against measurements. Only 4 of 11 HSE06 level depths were within a factor of 1.5 (median error 61%), and those of partials in CdTe, ZnSe and GaN, which charge each other in these cells, were 680–850% too deep. r²SCAN matched 9 of 11 imaged forms, no better than guessing, missing AlN's edge and GaN's mixed core. Two spacings in CdTe were 1% and 11% too wide. Energies and bond lengths are unchecked."], "members": [{"member": "AlN", "note": "In r²SCAN this cell has little or no gap, so its energy and structure may depend on the few k-points along the line, and a hybrid's gap or moments there can be false.", "r²SCAN": 4.91, "HSE06": 5.36, "dielectric-dependent r²SCAN hybrid": 5.32}, {"member": "GaN", "note": "In r²SCAN this cell has little or no gap, so its energy and structure may depend on the few k-points along the line, and a hybrid's gap or moments there can be false. In HSE06 the lowest form narrows the gap by 2.86 eV, about 850% more than the 0.30 eV from the cathodoluminescence of such pairs of partials (Medvedev et al., 2018).", "r²SCAN": 2.37, "HSE06": 2.86, "dielectric-dependent r²SCAN hybrid": 2.6}, {"member": "ZnO", "r²SCAN": 1.0, "HSE06": 1.3, "dielectric-dependent r²SCAN hybrid": 1.34}, {"member": "InN", "note": "In r²SCAN this cell has little or no gap, so its energy and structure may depend on the few k-points along the line, and a hybrid's gap or moments there can be false.", "r²SCAN": 0.08, "HSE06": 0.68, "LAK": 0.23}], "agreement": {"margin": 0.03, "all methods": {"on_each_member's_sign": {"agree": 4, "disagree": 0}, "on_each_pair's_order": {"agree": 6, "disagree": 0}}, "HSE06 against r²SCAN": {"on_each_member's_sign": {"agree": 4, "disagree": 0}, "on_each_pair's_order": {"agree": 6, "disagree": 0}, "mean_difference": 0.46, "mean_absolute_difference_as_percent_of_the_mean_size": 22.0, "mean_absolute_difference_in_changes_between_members_as_percent_of_their_mean_size": 5.9}, "dielectric-dependent r²SCAN hybrid against r²SCAN": {"on_each_member's_sign": {"agree": 3, "disagree": 0}, "on_each_pair's_order": {"agree": 3, "disagree": 0}, "mean_difference": 0.327, "mean_absolute_difference_as_percent_of_the_mean_size": 11.8, "mean_absolute_difference_in_changes_between_members_as_percent_of_their_mean_size": 4.6}}}]}